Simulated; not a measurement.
{"formula": "SrPdF4", "space_group": "I4/mcm", "property": "surface energy and band edges", "of": {"face": "(1 1 2)", "termination": "F, with 2 F at 1.11 Å beneath it as cut"}, "method": {"name": "r²SCAN on a slab, with HSE06 for the band edges that are marked so", "program": "dft", "known_error": "In our tests on ten faces, ionisation energies were on average 0.4 eV off in HSE06 and 0.8 in r²SCAN, and up to 1.1 and 1.7 too low (MgO), and seven faces' affinities 0.3 and 0.4 eV off on average, and up to 0.9 and 1.2; the surface energy is untested."}, "notes": ["The band edges are the crystal's own, and leave out the face's states in the gap.", "The cut isn't flat, but goes round some atoms.", "The cut breaks 14.4 Sr–F (2.50 Å) bonds per nm², for the two new faces together.", "The slab is bare and stoichiometric. A learned potential (PET-OMat) chose its cut and starting positions, from which r²SCAN relaxed it, with its middle held. A reconstruction may have been missed.", "The remaining notes are on the crystal's structure and ground state.", "In our tests on compounds of Rh, Ir, Pd, Pt or Au with oxygen or a halogen, the gap in r²SCAN was typically 30 to 50% narrower than HSE06's, which may itself be too wide."], "values": {"surface_energy_J_per_m2": 0.7, "ionisation_energy_eV": 6.83, "electron_affinity_eV": 5.14, "ionisation_energy_hse06_eV": 8.04, "electron_affinity_hse06_eV": 4.43, "gap_at_face_eV": 1.12, "filled_surface_states_above_valence_top_eV": 0.56, "tensile_surface_stress_averaged_over_directions_N_per_m": -0.2, "outer_atoms_move_out_from_slab_middle_A": {"F": -0.07}}, "structure": {"cell": {"a": 5.826, "c": 10.68}, "sites": [["Sr", "4a", 0, 0, 0.25], ["Pd", "4d", 0, 0.5, 0], ["F", "16l", 0.1699, 0.6699, 0.1318]], "relaxed_in": "r²SCAN", "starting_structure": "a calculated one from the Materials Project", "slab": {"atoms": 72, "thickness_A": 19.6, "surface_cell": {"a": 6.74, "b": 8.24, "gamma": 90.0}}}, "ground_state": {"method": "r²SCAN", "program": "dft", "energy_above_hull_meV_per_atom": 0, "magnetic_order": "none"}, "notes_on_the_results": {"notes": ["Another cut of this face gives 0.73 J/m²."]}, "run_times": {"this_property": ["The learned potential PET-OMat, first guess at the structure, which DFT may not use (12 atoms): 7 s on 4 vCPUs (AMD EPYC).", "The learned potential PET-OMat, screening and relaxations of candidate slabs, 4 runs (at most 128 atoms): from 1.8 min (1 face) to 7.8 min (12 faces) on 16 vCPUs, summing to 15 min.", "r²SCAN relaxation in a fixed cell, 8 runs (cell with vacuum): from 37 s (72 atoms, 6 k-points, 4 steps) to 68 s (72 atoms, 12 k-points, 5 steps) on 16 vCPUs (Intel Xeon), summing to 6.5 min.", "r²SCAN single point, 9 runs: from 14 s (12 atoms, 54 k-points) to 73 s (48 atoms, 8 k-points, cell with vacuum) on 4 vCPUs (Intel Xeon), summing to 6.2 min.", "r²SCAN single point, 12 runs: from 15 s (60 atoms, 9 k-points, cell with vacuum) to 3.2 min (60 atoms, 81 k-points, cell with vacuum) on 16 vCPUs, summing to 9.3 min.", "r²SCAN single point with band energies, 4 runs (cell with vacuum): from 71 s (72 atoms, 9 k-points, bands at 16 k-points) to 3.0 min (72 atoms, 20 k-points, bands at 16 k-points) on 16 vCPUs (Intel Xeon), summing to 7.2 min.", "r²SCAN single point with band energies (12 atoms, 75 k-points, bands at 1 k-point): 12 s on 4 vCPUs (Intel Xeon).", "HSE06 single point with band energies (12 atoms, 75 k-points, bands at 2 k-points): 28 s on 16 vCPUs (Intel Xeon).", "HSE06 single point, 4 runs (cell with vacuum): from 60 s (36 atoms, 6 k-points) to 2.6 min (48 atoms, 6 k-points) on 16 vCPUs (Intel Xeon), summing to 7.0 min.", "Together these used 12 vCPU-hours.", "These runs were for 5 cuts of its faces together."]}}